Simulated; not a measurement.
{"formula": "Y4As3Te", "space_group": "Pmmm", "property": "optical response and colour of a metal", "method": {"name": "r²SCAN+rVV10", "program": "dft", "known_error": "In our tests on 21 metals, its reflectance near 633 nm missed the measured one by 4 percentage points in the median, but by 19 to 28 in copper, TiN and AuAl₂, and in an earlier test by 38 in VN."}, "notes": ["The spectrum is that of independent particles, without local fields or spin–orbit coupling. The free electrons' damping isn't calculated, but taken as 0.1 eV. The transitions between bands are smeared by 0.1 eV, and their lifetimes, which would smooth peaks and dips, are left out.", "A reflectance is a flat surface's at normal incidence, and the colour is that of its mirror reflection in daylight. They and ε are means over polarisations. The film is free-standing and has that mean ε, and the sunlight is AM1.5G. The sphere is far smaller than the wavelength, and a value for a range is a mean over photon energy.", "The lowest plasmon is taken as the first energy at which ε₁ rises through zero with an ε₂ under 2, or under 5 if that zero is sharp. The strongest peak of energy loss can lie far higher."], "caution": "The crystal's structure or ground state is in some doubt; see the notes after the results.", "structure": {"cell": {"a": 4.146, "b": 5.897, "c": 8.353}, "sites": [["Y", "1a", 0, 0, 0], ["Y", "1c", 0, 0, 0.5], ["Y", "2t", 0.5, 0.5, 0.2293], ["As", "1e", 0, 0.5, 0], ["As", "2s", 0.5, 0, 0.2508], ["Te", "1g", 0, 0.5, 0.5]], "relaxed_in": "r²SCAN+rVV10", "starting_structure": "a calculated one from the Alexandria database"}, "values": {"unscreened_plasma_energy_of_free_electrons_eV": 3.65, "least_unscreened_plasma_energy_over_polarisations_eV": 3.37, "polarisation_of_plasmon_and_onset": "along a", "lowest_plasmon_eV": 1.13, "interband_onset_eV": null, "width_of_clear_window_above_plasmon_eV": 0.23, "reflectance_percent": {"450 nm": 35, "550 nm": 33, "633 nm": 30, "650 nm": 30}, "permittivity_at_633_nm": {"ε1": 8.9, "ε2": 5.8}, "interband_ε2": {"0.5 eV": 3.9, "0.75 eV": 2.2, "1 eV": 1.2, "1.25 eV": 0.76, "1.5 eV": 2.5, "2 eV": 5.7, "3 eV": 9.7, "5 eV": 9.9}, "colour_CIELAB": {"L*": 64, "a*": -1, "b*": -4, "C*": 4}, "sunlight_absorbed_by_an_opaque_piece_percent": 64, "daylight_through_a_10_nm_film_percent": 47, "width_of_hyperbolic_range_eV": 0.0, "absorption_of_a_small_sphere_in_water_um2_per_um3": {"400 to 700 nm": 9.8, "700 to 1350 nm": 10}, "mean_interband_ε2_from_800_to_2500_nm": 1.8}, "ground_state": {"method": "r²SCAN+rVV10", "program": "dft", "energy_above_hull_meV_per_atom": 31, "magnetic_order": "none"}, "notes_on_the_results": {"notes": ["The free electrons' plasma energy is 3.65 eV (3.8 along a, 3.7 along b and 3.4 along c). The plasmon is given for light polarised along a, where the crystal conducts best. With the transitions between bands, the lowest plasmon lies at 1.13 eV, where that polarisation's ε₁ rises through zero and ε₂, with the free electrons' part, is 1.6. By axis, the lowest plasmons are: 1.13 eV along a, 1.13 eV along b and none under 8 eV (a zero at 1.06 eV is too damped) along c.", "Up to 8 eV, the mean ε₂ of the transitions between bands has a local peak of 10 at 4.8 eV. For light polarised along a, the ε₂ of the transitions between bands is already over 1 at 0.3 eV, the lowest energy that is looked at, so no onset is given. But it falls under 1 higher up. Counting only energies below 5 eV, it stays there longest from 0.88 eV, and that stretch ends at 1.36 eV. It stays under 1 from the plasmon up to 1.36 eV, which is a clear window of 0.23 eV.", "Between 0.5 and 5 eV, a small sphere of it in water absorbs with its most prominent peak at 1.01 eV, where its cross-section for each volume is 43 μm² per μm³ and ε is −3.4 + 1.9i for the polarisation that absorbs most. The sphere's plasmon needs ε₁ near −3.5 and a small ε₂.", "From 1.06 eV to 1.13 eV, ε₁ is negative for one polarisation and positive for another. But to count as hyperbolic it has to be larger in size than ε₂ in both, and no such range is 0.05 eV wide. Within that stretch it comes nearest at 1.11 eV, where ε is −0.48 + 1.6i along a, −0.54 + 1.4i along b and 1.1 + 2.7i along c.", "The remaining notes are on the crystal's structure and ground state.", "The crystal lies 31 meV per atom above another structure of this formula, one built by analogy with a form of Y₄P₃Te, in space group P6_3/mmc."]}, "run_times": {"this_property": ["r²SCAN+rVV10 single point with independent-particle optics (8 atoms, 320 k-points, 160-point k-mesh for the optics, 131 bands, k·p interpolation between the k-points): 88 s on 4 vCPUs (AMD EPYC)."]}}